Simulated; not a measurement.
{"material": "amorphous Ta₄₀W₄₀Si₁₀C₁₀", "nominal_atomic_percent": {"C": 10, "Si": 10, "Ta": 40, "W": 40}, "how_its_cells_were_made": "The learned potential PET-MAD-S 1.6 cooled 6 melts of about 100 atoms (starting temperature 4500 K) at 120 K/ps, with its pressure corrected to DFT's, to 45% of their starting temperature, and then to 300 K in a few ps. VASP, in r²SCAN at one k-point, without spin, then relaxed each glass's atoms and volume at 0 K. So fast a quench leaves more disorder than a real glass has, and the composition may really crystallise or unmix.", "cell": "Number 2 of 6. One cell's values scatter about the glass's.", "atoms_in_the_cell": {"C": 10, "Si": 10, "Ta": 40, "W": 40}, "structure": {"method": "A learned potential's quench, relaxed in r²SCAN by VASP.", "cubic_cell_side_angstrom": 11.62, "positions_angstrom": {"C": [[1.05, 3.05, 3.65], [5.58, 7.45, 4.51], [4.6, 2.88, 1.44], [5.32, 11.32, 4.45], [7.68, 4.4, 4.03], [9.34, 10.18, 3.65], [1.77, 9.81, 10.3], [11.19, 4.84, 6.0], [10.12, 7.17, 7.82], [9.13, 1.23, 5.91]], "Si": [[0.84, 1.74, 7.46], [8.88, 10.58, 8.77], [10.57, 0.44, 10.19], [1.29, 8.47, 8.89], [5.58, 3.85, 4.62], [5.68, 3.67, 7.35], [7.79, 1.19, 1.17], [5.76, 7.59, 9.31], [2.65, 6.85, 5.89], [8.99, 5.57, 10.41]], "Ta": [[6.29, 8.84, 0.05], [11.11, 6.83, 2.73], [5.02, 7.53, 6.64], [10.52, 3.49, 10.02], [9.6, 5.06, 7.55], [1.01, 8.02, 0.42], [5.68, 0.19, 0.07], [3.79, 9.33, 8.79], [3.11, 3.02, 8.22], [4.13, 5.95, 3.79], [4.94, 1.75, 5.8], [0.87, 11.02, 8.68], [6.71, 9.34, 4.73], [10.76, 9.27, 7.45], [9.34, 7.79, 0.51], [4.04, 8.87, 4.3], [0.07, 6.94, 6.27], [10.9, 2.7, 5.41], [5.4, 1.61, 8.99], [5.7, 1.5, 2.8], [7.63, 3.58, 9.09], [7.91, 3.15, 5.96], [0.93, 11.25, 0.19], [8.15, 1.26, 10.17], [0.75, 1.0, 3.09], [6.14, 4.47, 2.23], [2.02, 9.38, 6.37], [3.19, 0.75, 1.49], [8.9, 8.08, 3.6], [0.68, 4.24, 7.73], [11.27, 6.59, 9.53], [10.37, 1.51, 0.91], [1.92, 9.95, 2.53], [1.26, 2.98, 0.93], [8.54, 7.88, 9.26], [3.18, 0.1, 4.39], [3.51, 9.76, 0.1], [1.23, 4.97, 4.58], [6.57, 5.92, 11.33], [11.21, 9.43, 4.54]], "W": [[9.06, 10.6, 6.0], [1.03, 1.97, 9.95], [10.93, 9.42, 10.38], [6.87, 5.87, 7.8], [0.41, 11.57, 5.83], [5.05, 10.37, 2.36], [2.98, 0.3, 7.29], [10.66, 10.02, 1.82], [2.43, 6.3, 8.39], [7.26, 0.59, 4.81], [6.08, 3.0, 11.47], [4.8, 4.75, 9.51], [9.67, 5.16, 4.61], [7.0, 9.18, 7.52], [2.12, 2.41, 5.49], [8.45, 2.78, 3.06], [5.0, 10.64, 6.51], [10.95, 3.81, 2.63], [3.21, 0.17, 10.03], [8.54, 3.63, 0.44], [11.02, 5.3, 0.44], [3.65, 4.59, 6.12], [1.76, 4.8, 10.47], [1.75, 7.64, 3.72], [3.33, 3.15, 3.2], [8.63, 10.52, 11.38], [3.91, 4.82, 0.7], [1.78, 5.66, 1.82], [9.99, 1.63, 7.88], [6.27, 10.53, 9.55], [3.9, 7.66, 1.59], [6.99, 6.06, 5.03], [3.57, 2.53, 10.96], [6.42, 7.61, 2.49], [3.66, 6.95, 10.68], [9.79, 0.58, 3.76], [7.77, 10.33, 2.16], [8.81, 7.63, 6.27], [7.43, 0.64, 7.44], [8.57, 5.68, 2.18]]}}, "density": {"method": "The volume that VASP's r²SCAN gave after the learned potential's quench.", "known_error": "Against 31 measured amorphous metals it was 3% high on average, and its root-mean-square error in a change was 9%.", "g_per_cm3": 15.9}, "resistivity": {"method": "Calculated by the Kubo–Greenwood formula, in r²SCAN without spin, by our plane-wave PAW DFT code, at 500 eV on a shifted 3×3×3 mesh. The formula's delta function is broadened to a half-width of 0.1 eV at 1/e of its height. The conductivity is averaged over the axes. The structure is VASP's relaxed one, with no thermal motion, so the temperature enters only by the Fermi function. Spin–orbit coupling, localisation beyond the cell, and a real sample's impurities, voids and surfaces are left out.", "known_error": "It narrowly missed our bar on 93 measured amorphous metals with under 40% of Mn, Fe and Co. It was about 10% low on average, and the root-mean-square error of the logarithm was 26% (32% among films), against 53% for one constant. By a split made afterwards, the 71 that are based on transition metals give 21% against 28%, with 83% of clearly different pairs in the right order, where our bar is 85%. All ten that measure over 300 µΩ cm came out at 0.4 to 0.7 of that. Only one of the 93 held nitrogen, and none was a boride or phosphide of an early transition metal.", "cautions": ["Some of these results are doubtful; see the notes after them."], "at_300_k_microohm_cm": 190.0, "at_other_broadenings_microohm_cm": {"0.05 eV": 213.0, "0.2 eV": 178.0, "0.4 eV": 166.0}, "notes_on_the_results": {"cautions": ["In this cell, the program found no broadening at which the conductivity is level at 300 K.", "Among the checked alloys that were calculated at 100 to 200 µΩ cm, one constant did as well as this method (22%), so a small difference from another such alloy may not be real."]}}, "density_of_states": {"method": "Our sums over the same levels, in r²SCAN without spin, by our plane-wave PAW DFT code, each broadened by exp(−x²/s²) with s = 0.15 eV, and counting both spins.", "known_error": "It wasn't checked against measurements. A measured Sommerfeld coefficient is larger than the bare one, by the electrons' coupling to vibrations and spins.", "at_the_fermi_level_per_ev_and_atom": 0.56}, "run_times": ["r²SCAN ground state and Kubo–Greenwood sums in our DFT code (100 atoms): 268 s on 16 vCPUs (AMD EPYC)."]}